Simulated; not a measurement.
{"series": "MoH2(EtCp)2* → MoH(EtCp)2* + H* (EtCp is ethylcyclopentadienyl, C7H9) on Mo(110)", "what_changes": "the layer that covers the face", "about": "These values are gathered from the members' own records, and the series may have further members that aren't given here. A pair of members is compared in the methods that have both. The methods disagree on it if two put it in opposite orders, each by more than any stated margin, and it's otherwise too close to tell if one is within that margin. Signs are counted likewise. A percentage is null where the mean size is within the margin. Agreement between methods doesn't show that they're right.", "quantities": [{"quantity": "the top above the free molecule, in eV", "methods_and_checks": ["Plane-wave PAW DFT. rev-vdW-DF2 made the structures and vibrations, from starts that learned potentials proposed, and r²SCAN+rVV10, optB88-vdW and RPBE are single points on those structures. optB88-vdW is close kin to rev-vdW-DF2, so their agreement shows little. RPBE has no dispersion, so it binds large fragments too weakly, to the slab and to each other. A star marks what is adsorbed. Energies are electronic, with no zero-point energy unless they say so. PET-MAD ran with D3 dispersion. A covered cell keeps its whole layer, and no barrier to getting through that is counted. Against 15 barriers of small molecules on Ru, Rh, Ir and NiAl, derived from measurements (three are those of functionals that match molecular beams, one of them RPBE), the mean absolute error was 0.41 eV (46% of the mean size) in rev-vdW-DF2, 0.50 (55%) in r²SCAN+rVV10, 0.35 (39%) in optB88-vdW and 0.16 (18%) in RPBE. On average rev-vdW-DF2 put the 7 from the gas 0.56 eV (77%) too low, the 5 splittings on the surface 0.29 eV (31%) too low and the 3 recombinations 0.28 eV (22%) too high. In rev-vdW-DF2, 29 differences between them of over 0.2 eV (0.87 on average) were 58% off, and 86% had the right sign. So rev-vdW-DF2 missed our pass mark (0.2 eV and 25%, with differences under 50% off and 85% right in sign). RPBE met it. Trends between faces are barely tested. No measured case had a halogen, a precursor or a large ligand, or was on Mo or a silicide. That check is of clean faces. Among spectators only two values were checked, water's binding among O on Ru and CO's barrier to burning among O on Rh (with 0.44 of a layer, against the measured 0.5), and the mean absolute error was 0.18 eV (20% of the mean size) in rev-vdW-DF2, 0.33 (37%) in r²SCAN+rVV10, 0.18 (21%) in optB88-vdW and 0.27 (30%) in RPBE. These are too few for a pass."], "members": [{"member": "none", "rev-vdW-DF2": -4.62, "r²SCAN+rVV10": -5.05, "optB88-vdW": -4.43, "RPBE": -1.96}, {"member": "(EtCp)*, 3 in the cell, or 1.7 a nm² (EtCp is ethylcyclopentadienyl, C7H9)", "note": "Its own record lists doubts.", "rev-vdW-DF2": -3.75, "r²SCAN+rVV10": -4.21, "optB88-vdW": -3.7, "RPBE": -0.32}, {"member": "CO*, 16 in the cell, or 9.1 a nm²", "note": "Its own record lists doubts.", "rev-vdW-DF2": -2.85, "r²SCAN+rVV10": -3.33, "optB88-vdW": -2.57, "RPBE": 1.65}, {"member": "H*, 16 in the cell, or 9.1 a nm²", "note": "Its own record lists doubts.", "rev-vdW-DF2": -4.14, "r²SCAN+rVV10": -4.6, "optB88-vdW": -3.94, "RPBE": -1.4}, {"member": "NH*, 16 in the cell, or 9.1 a nm²", "note": "Its own record lists doubts. ", "rev-vdW-DF2": -2.07, "r²SCAN+rVV10": -2.45, "optB88-vdW": -1.86, "RPBE": 1.12}, {"member": "O*, 16 in the cell, or 9.1 a nm²", "note": "Its own record lists doubts.", "rev-vdW-DF2": -3.3, "r²SCAN+rVV10": -3.69, "optB88-vdW": -3.1, "RPBE": -0.21}], "agreement": {"margin": 0.05, "all methods but RPBE": {"on_each_member's_sign": {"agree": 6, "disagree": 0}, "on_each_pair's_order": {"agree": 15, "disagree": 0}}, "all methods": {"on_each_member's_sign": {"agree": 4, "disagree": 2}, "on_each_pair's_order": {"agree": 14, "disagree": 1}}, "r²SCAN+rVV10 against rev-vdW-DF2": {"on_each_member's_sign": {"agree": 6, "disagree": 0}, "on_each_pair's_order": {"agree": 15, "disagree": 0}, "mean_difference": -0.433, "mean_absolute_difference_as_percent_of_the_mean_size": 12.5, "mean_absolute_difference_in_changes_between_members_as_percent_of_their_mean_size": 4.3}, "optB88-vdW against rev-vdW-DF2": {"on_each_member's_sign": {"agree": 6, "disagree": 0}, "on_each_pair's_order": {"agree": 15, "disagree": 0}, "mean_difference": 0.188, "mean_absolute_difference_as_percent_of_the_mean_size": 5.5, "mean_absolute_difference_in_changes_between_members_as_percent_of_their_mean_size": 7.1}, "RPBE against rev-vdW-DF2": {"on_each_member's_sign": {"agree": 4, "disagree": 2}, "on_each_pair's_order": {"agree": 14, "disagree": 1}, "mean_difference": 3.27, "mean_absolute_difference_as_percent_of_the_mean_size": 94.6, "mean_absolute_difference_in_changes_between_members_as_percent_of_their_mean_size": 66.6}}}]}